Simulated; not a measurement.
{"formula": "Y3Ti3O8Se2", "space_group": "P2_1/m", "property": "relaxed structure and formation energy", "method": {"name": "r²SCAN+U (U = 1.4 eV on Ti)", "program": "dft", "known_error": "On oxides and halides with a U in our tests, it missed measured formation enthalpies by 0.03 eV per atom and volumes by 1% on average. Its competing phases and elements may have used any of our builds. Put on one zero, their energies agreed within 0.13 meV per atom in nine of ten, but about one magnetic run in fifty ended in another state."}, "notes": ["A learned potential took the relaxation's first steps, and DFT finished it. No distortion of lower symmetry was looked for, except any that an order of spins or orbitals brings, so the crystal may be unstable against one.", "The hull is built from a list of measured and predicted phases of these elements, in the same method. Most of those were relaxed by a learned potential and then loosely by DFT, which in a few left the potential's cell as it was.", "The energies of the metals with a U, and of O₂, F₂ and Cl₂, each have a shift that is fitted to measured formation enthalpies.", "A label such as Y1 counts that element's sites, in the structure's order.", "Our list of phases has no other structure of this formula, so none was compared.", "In our tests on six oxides and oxyhalides of Ti or V with one d electron, the gap in r²SCAN with a U was 0.1 to 0.7 eV too narrow in three, but about 0.8 too wide in the three whose measured gaps are only 0.1 to 0.2 eV.", "r²SCAN+U can choose the wrong magnetic order, or give one to a crystal that really has none.", "A U can give moments to a compound with one d electron that really has none, as it does the metal SrVO₃, and VO₂, whose ions really pair."], "caution": "Some of these results are doubtful; see the notes after them.", "structure": {"cell": {"a": 9.756, "b": 3.81, "c": 13.23, "beta": 110.52}, "sites": [["Y", "2e", 0.0464, 0.25, 0.1604], ["Y", "2e", 0.4114, 0.25, 0.5908], ["Y", "2e", 0.5841, 0.25, 0.9162], ["Ti", "2e", 0.6816, 0.25, 0.2275], ["Ti", "2e", 0.8039, 0.25, 0.6012], ["Ti", "2e", 0.946, 0.25, 0.4017], ["O", "2e", -0.0003, 0.25, 0.5727], ["O", "2e", 0.1805, 0.25, 0.4286], ["O", "2e", 0.3642, 0.25, 0.7657], ["O", "2e", 0.552, 0.25, 0.0804], ["O", "2e", 0.6063, 0.25, 0.5299], ["O", "2e", 0.7364, 0.25, 0.3875], ["O", "2e", 0.8737, 0.25, 0.2405], ["O", "2e", 0.883, 0.25, 0.7461], ["Se", "2e", 0.1632, 0.25, 0.9847], ["Se", "2e", 0.3868, 0.25, 0.2543]], "relaxed_in": "r²SCAN+U (U = 1.4 eV on Ti)", "before_relaxation": {"source": "a guess, made by putting other elements into another crystal's structure, and relaxing or resizing it with learned potentials", "space_group": "P2_1/m", "cell": {"a": 9.673, "b": 3.831, "c": 13.217, "beta": 110.87}, "sites": [["Y", "2e", 0.0409, 0.25, 0.1591], ["Y", "2e", 0.4091, 0.25, 0.5881], ["Y", "2e", 0.5825, 0.25, 0.9154], ["Ti", "2e", 0.6823, 0.25, 0.2284], ["Ti", "2e", 0.8076, 0.25, 0.6052], ["Ti", "2e", 0.9526, 0.25, 0.4142], ["O", "2e", 0.0025, 0.25, 0.5788], ["O", "2e", 0.1769, 0.25, 0.4274], ["O", "2e", 0.36, 0.25, 0.7625], ["O", "2e", 0.556, 0.25, 0.0812], ["O", "2e", 0.6079, 0.25, 0.5309], ["O", "2e", 0.7495, 0.25, 0.3943], ["O", "2e", 0.8774, 0.25, 0.2493], ["O", "2e", 0.8807, 0.25, 0.7497], ["Se", "2e", 0.1649, 0.25, 0.9856], ["Se", "2e", 0.3933, 0.25, 0.2563]]}}, "values": {"formation_energy_eV_per_atom": -3.28, "energy_above_hull_meV_per_atom": 0, "band_gap_eV": 0.88, "gap_is_direct": false, "least_direct_gap_eV": 0.89, "density_g_per_cm3": 5.02, "volume_Å3_per_atom": 14.39, "magnetic_order": "antiferromagnetic", "kind_of_order_is_decided_in_this_method": true, "net_moment_μB_per_formula_unit": 0.0, "dimensions_of_bonding": 3, "is_polar": false, "nearest_neighbours_Å": {"Ti–O": 1.8, "Y–O": 2.24, "Y–Se": 2.93}, "neighbours": {"Y1": "3 O (2 at 2.24 and 1 at 2.28 Å) and 4 Se (1 at 2.93, 2 at 2.96 and 1 at 3.11 Å)", "Y2": "7 O at 2.31 to 2.51 Å and 2 Se at 2.98 Å", "Y3": "4 O (1 at 2.30, 2 at 2.33 and 1 at 2.36 Å) and 4 Se (2 at 3.03 and 2 at 3.04 Å) [YO₄Se₄ square antiprism]", "Ti1": "5 O at 1.82 to 1.99 Å, 1 Ti at 2.79 Å and 1 Se at 3.02 Å [TiO₅Se octahedron, uneven bonds, angles 76 to 113°]", "Ti2": "6 O (5 at 1.80 to 2.07 and 1 at 2.67 Å)", "Ti3": "6 O at 1.97 to 2.19 Å [TiO₆ octahedron, uneven bonds, angles 77 to 103°]", "O1": "4 Ti (2 at 1.97, 1 at 2.07 and 1 at 2.14 Å)", "O2": "3 Ti (2 at 1.96 and 1 at 2.19 Å) and 1 Y at 2.51 Å", "O3": "2 Ti at 1.97 Å (151° apart) and 2 Y at 2.36 and 2.51 Å", "O4 and O5": "1 Ti at 1.83 to 1.91 Å and 3 Y at 2.30 to 2.45 Å", "O6": "3 Ti (2 at 1.99 and 1 at 2.67 Å, the nearest two 89° apart) and 2 Y at 2.47 Å", "O7": "2 Ti at 1.82 and 2.00 Å (94° apart) and 1 Y at 2.28 Å", "O8": "1 Ti at 1.80 Å and 2 Y at 2.24 Å", "Se1": "5 Y (1 at 2.93, 2 at 2.96 and 2 at 3.03 Å)", "Se2": "5 Y (2 at 2.98, 2 at 3.04 and 1 at 3.11 Å) and 1 Ti at 3.02 Å"}, "shortest_distances_of_other_pairs_Å": {"Y–Ti": 3.24, "Y–Y": 3.71}, "lowest_mixture_of_other_formulas": [{"formula": "Y4TiO4Se4", "space_group": "C2/m", "share_of_atoms": 0.406, "formation_energy_eV_per_atom": -2.957, "structure_is_by_analogy": true}, {"formula": "Y3Ti4O12", "space_group": "Pnma", "share_of_atoms": 0.396, "formation_energy_eV_per_atom": -3.613, "structure_is_by_analogy": true}, {"formula": "Ti3O5", "space_group": "Cmc2_1", "share_of_atoms": 0.167, "formation_energy_eV_per_atom": -3.22, "structure_is_from": "our own calculations"}, {"formula": "TiO2", "space_group": "I4_1/amd", "share_of_atoms": 0.031, "formation_energy_eV_per_atom": -3.301, "structure_is_from": "the Materials Project"}], "energy_above_that_mixture_meV_per_atom": -9}, "notes_on_the_results": {"notes": ["Through its 3 O and 4 Se, Y1 shares edges with 7 Y, and corners with 4 Y and 5 Ti. Through its 7 O and 2 Se, Y2 shares faces with 3 Y and 4 Ti, edges with 2 Y, and corners with 4 Y and 4 Ti. Through its 4 O and 4 Se, Y3 shares faces with 3 Y and 2 Ti, edges with 5 Y, and corners with 4 Y and 1 Ti. Through its 5 O and 1 Se, Ti1 shares faces with 4 Y, an edge with 1 Ti, and corners with 3 Y and 3 Ti (Ti–O–Ti 151 to 179°). Through its 6 O, Ti2 shares faces with 2 Y, edges with 3 Ti, and corners with 3 Y and 3 Ti (Ti–O–Ti 152 to 179°). Through its 6 O, Ti3 shares edges with 6 Ti, and corners with 4 Y and 2 Ti (Ti–O–Ti 150°).", "The formation energy is relative to hcp Y (ferromagnetic in r²SCAN, unlike the real metal; the moments lower that metal by about 40 meV per Y atom), Ti's fitted energy, O₂'s fitted energy and trigonal Se.", "The Ti₃O₅ in the mixture lies 24 meV per atom below a measured form, which is in space group C2/m (COD 2310725).", "The TiO₂ in the mixture lies 8 meV per atom below its usual form, which is in space group P4_2/mnm (COD 9001681).", "The relaxed crystal is itself among the listed phases, one built by analogy with a form of Sm₃Ti₃O₈Se₂.", "Occupations of the d shells' natural orbitals, out of 1 for each spin, with U = 1.4 eV on Ti: Ti1, majority 0.31, 0.29, 0.23, 0.19, 0.15 and minority 0.29, 0.28, 0.19, 0.17, 0.14; Ti2, majority 0.29, 0.27, 0.21, 0.18, 0.16 and minority 0.29, 0.27, 0.21, 0.18, 0.15; Ti3, majority 0.90, 0.24, 0.21, 0.14, 0.11 and minority 0.22, 0.21, 0.12, 0.10, 0.08.", "The electrons with a U may settle in several states, and this is the lowest that a search found in this cell.", "The band gap is indirect, from a point near k = (0, 0.22, 0.5) to Γ. The least direct gap lies at Γ. Here k is in the reciprocal axes of the conventional cell."]}, "run_times": {"relaxation_and_ground_state": ["The learned potential PET-MAD, first guess at the structure, which DFT may not use (32 atoms): 14 s on 4 vCPUs (AMD EPYC).", "r²SCAN+U single point, 4 runs (32 atoms, 18 k-points, spin-polarised): 63 s to 8.1 min each on 16 vCPUs (Intel Xeon), summing to 22 min.", "r²SCAN+U search for the lowest filling of the orbitals, 2 runs (32 atoms, 8 k-points, spin-polarised, light settings): 36 s to 28 min each on 4 vCPUs.", "r²SCAN+U relaxation, 3 runs (32 atoms): from 40 s (84 k-points, 3 steps) to 3.8 min (80 k-points, spin-polarised, 8 steps) on 16 vCPUs (Intel Xeon), summing to 5.9 min.", "r²SCAN+U single point, 18 runs: from 17 s (32 atoms, 24 k-points, spin-polarised, light settings) to 2.8 min (32 atoms, 128 k-points, spin-polarised) on 16 vCPUs (Intel Xeon), summing to 21 min.", "r²SCAN+U single point, 3 runs (32 atoms, light settings): from 15 s (24 k-points) to 34 s (15 k-points, spin-polarised) on 4 vCPUs (AMD EPYC), summing to 76 s.", "r²SCAN+U single point with band energies, 2 runs (32 atoms, 84 k-points, spin-polarised): 89 s (bands at 23 k-points) and 3.5 min (bands at 100 k-points) on 16 vCPUs (Intel Xeon).", "Together these used 16 vCPU-hours."]}}